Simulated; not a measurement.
{"formula": "C14H19BF2O3", "space_group": "P-1", "property": "orbital make-up of the electronic states", "method": {"name": "r²SCAN+rVV10, with Löwdin's projections of the states", "program": "our DFT code", "known_error": "In our tests on 61 crystals, our DFT code and VASP agreed within 0.05 eV on a centre and 1 point on a share nine times in ten, but another choice of orbitals often changes a share by 10 to 60% of itself, and typically moves a centre by 0.1 eV, or by 0.3 for an early metal's d and 0.7 for a metal's p."}, "notes": ["Our DFT code projects the states on free atoms' orbitals, made orthogonal by Löwdin's method, and our own script averages over energy, so counts and shares are approximate.", "A shell's centre is the mean energy of the middle 80% of its filled states, over all its element's atoms, and its marks are the means around their 10% and 90% points. Its count includes its share of the bonds, so a formally empty shell has one too.", "Energies are from the valence-band top, and states are counted down to −12 eV. A shell may have gaps between its marks, so its centre is a mean and needn't be a level. Weight in a distant band can pull a mark far out, and the centre too.", "The shares of the highest filled and the lowest empty state are means over any states that are degenerate with them. Those within 0.3 eV can differ, since a flatter band nearby can outweigh that state.", "The rest of the states lies in shells that aren't named, such as most elements' outer s, or in no orbital, as between the atoms.", "The remaining notes are on the crystal's structure and ground state.", "In a crystal of molecules, the gap in r²SCAN+rVV10 was typically 35 to 45% narrower than by G₀W₀ in our tests."], "caution": "Some of these results are doubtful; see the notes after them.", "values": {"filled_shells": {"C 2p": {"electrons_per_atom": 2.9, "centre_eV": -4.58, "lower_mark_eV": -9.1, "upper_mark_eV": -1.5}, "H 1s": {"electrons_per_atom": 0.7, "centre_eV": -4.79, "lower_mark_eV": -10.1, "upper_mark_eV": -1.7}, "B 2p": {"electrons_per_atom": 0.9, "centre_eV": -7.46, "lower_mark_eV": -10.6, "upper_mark_eV": -4.5}, "O 2p": {"electrons_per_atom": 4.5, "centre_eV": -5.02, "lower_mark_eV": -9.9, "upper_mark_eV": -1.8}, "F 2p": {"electrons_per_atom": 5.5, "centre_eV": -4.46, "lower_mark_eV": -7.1, "upper_mark_eV": -2.9}}, "shares_within_0.3_eV_of_the_valence_band_top_percent": {"C 2p": 66, "O 2p": 25, "H 1s": 5, "F 2p": 1, "the rest": 2}, "shares_within_0.3_eV_of_the_conduction_band_bottom_percent": {"C 2p": 67, "O 2p": 26, "H 1s": 2, "the rest": 4}, "shares_of_the_highest_filled_state_percent": {"C 2p": 67, "O 2p": 24, "H 1s": 5, "F 2p": 1, "the rest": 2}, "shares_of_the_lowest_empty_state_percent": {"C 2p": 67, "O 2p": 26, "H 1s": 2, "the rest": 5}}, "structure": {"cell": {"a": 7.007, "b": 7.671, "c": 11.767, "alpha": 90.1, "beta": 84.04, "gamma": 84.01}, "sites": [["C", "2i", 0.0233, 0.3632, 0.2203], ["C", "2i", 0.0264, 0.7575, 0.5797], ["C", "2i", 0.0439, 0.5948, 0.6555], ["C", "2i", 0.0565, 0.7575, 0.8425], ["C", "2i", 0.1504, 0.4671, 0.1576], ["C", "2i", 0.1876, 0.9692, 0.699], ["C", "2i", 0.1895, 0.875, 0.5843], ["C", "2i", 0.23, 0.8449, 0.798], ["C", "2i", 0.2491, 0.4991, 0.6386], ["C", "2i", 0.3198, 0.7209, 0.1387], ["C", "2i", 0.3815, 0.8494, 0.2201], ["C", "2i", 0.3842, 0.7653, 0.5567], ["C", "2i", 0.4046, 0.7082, 0.7643], ["C", "2i", 0.4062, 0.6223, 0.6463], ["H", "2i", 0.0544, 0.4943, 0.3723], ["H", "2i", 0.0275, 0.7137, 0.4908], ["H", "2i", 0.1141, 0.1677, 0.3968], ["H", "2i", 0.0515, 0.0512, 0.7213], ["H", "2i", 0.173, 0.9754, 0.5191], ["H", "2i", 0.2575, 0.9281, 0.265], ["H", "2i", 0.2611, 0.3944, 0.7011], ["H", "2i", 0.2308, 0.7838, 0.0766], ["H", "2i", 0.2709, 0.4374, 0.5534], ["H", "2i", 0.2629, 0.9233, 0.8697], ["H", "2i", 0.2997, 0.0586, 0.6908], ["H", "2i", 0.4124, 0.6087, 0.8308], ["H", "2i", 0.3923, 0.7058, 0.4715], ["H", "2i", 0.4657, 0.7817, 0.2827], ["H", "2i", 0.4703, 0.9365, 0.1709], ["H", "2i", 0.4423, 0.6413, 0.0936], ["H", "2i", 0.4531, 0.455, 0.372], ["H", "2i", 0.4654, 0.2239, 0.2357], ["H", "2i", 0.5018, 0.8495, 0.5558], ["B", "2i", 0.1898, 0.2622, 0.0005], ["O", "2i", -0.0073, 0.7977, 0.9487], ["O", "2i", 0.2019, 0.6047, 0.2073], ["O", "2i", 0.2131, 0.4375, 0.0516], ["F", "2i", 0.1826, 0.283, 0.885], ["F", "2i", 0.3432, 0.145, 0.0246]], "relaxed_in": "r²SCAN+rVV10", "starting_structure": "a measured one from the Crystallography Open Database"}, "ground_state": {"method": "r²SCAN+rVV10", "program": "our DFT code", "energy_above_hull_meV_per_atom": 107, "magnetic_order": "none"}, "notes_on_the_results": {"notes": ["What a shell has below the lowest energy that is counted, as in the 2s bands of N, O and F, is left out, so its count can be short. That limit may run through a band here, so the marks and centres of H 1s and B 2p may depend on it.", "The remaining notes are on the crystal's structure and ground state.", "Its volume ends 8% smaller than in the measured structure from which it began. The calculation leaves out thermal and zero-point expansion."]}, "run_times": {"this_property": ["Our DFT code, r²SCAN+rVV10 single point with density of states (78 atoms, 48 k-points, 320-point k-mesh for the density of states): 5.8 min on 16 vCPUs (AMD EPYC)."]}}